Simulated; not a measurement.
{"title": "SiF₂ leaving (*Si)₂SiF₂, on Si₀.₅Ge₀.₅(100)-(2×1), with one F on each dimer atom (after 1 F₂), at site 6", "sort": "desorption of a product", "process": "chemical etching, by neutral molecules or atoms in a vacuum, with no ions, light or solvent", "equation": "(*Si)₂SiF₂ → the surface without it + SiF₂(g)", "notation": "A star marks an atom that is bound to the rest of the solid, a dot a dangling bond, and (g) one molecule or atom in the gas.", "surface": "Si₀.₅Ge₀.₅(100)-(2×1), with one F on each dimer atom. It was made from the H-ended face, with F in place of each H. The surface had already been through (*GeF)(*Si)₂SiF + F₂(g) → (*Si)₂SiF₂ + *GeF₂. Each earlier step gave the lowest such product that a search found, whatever its barrier.", "series": [{"series": "A surface atom desorbs with its end groups (the atom's end groups: F₂; the atom's bonds to the solid: 2; the earlier steps: 1 × F₂; what leaves with it: F₂)", "what_changes": "the surface and its site", "here": "Si₀.₅Ge₀.₅(100)-(2×1), with one F on each dimer atom; site 6; (*Si)₂SiF₂"}, {"series": "A surface atom desorbs with its end groups (the surface: Si₀.₅Ge₀.₅(100)-(2×1), with one X on each dimer atom; the site: atom 55, (*Si)₂SiX₂; the atom's end groups: X₂; the atom's bonds to the solid: 2; the earlier steps: 1 × X₂; what leaves with it: X₂)", "what_changes": "the halogen X", "here": "F"}], "method": {"slab": "The slab was cut from the bulk crystal, with 7 atomic layers and an H-capped back. The lowest 2 layers and their H are held. For this record DFT relaxed all but the 32 held atoms of the slab's 82 (Ge₂₈Si₂₈H₁₆F₁₀), in a periodic cell of 11.07 by 11.07 Å at 90° (1.22 nm²) that is 22.5 Å high. The cell's sides and the held atoms' places were set beforehand, with our DFT code, another plane-wave PAW code.", "dft": "Plane-wave PAW DFT in VASP 6.6.1, with a cutoff of 500 eV, a 2×2 mesh of k-points shifted from Γ by 0.5 and 0.5 of a step, Gaussian smearing of 0.01 eV and a dipole correction. Each gas is one molecule in a box, at the same cutoff. The PAW datasets are VASP's F_GW_new, Ge_GW, Ge_d, H_GW and Si, whose projectors are applied in real space on slabs. Of an element's two, the one with the d shell as valence is for its atoms in the bonds that the search named, those that leave, those bound to N, O or F before the step, and a gas's. Structures were converged on r²SCAN+rVV10's own forces, to 0.03 eV/Å unless a doubt says otherwise, by our optimiser, in which a learned potential only chooses the next point. Each energy is then a single point from a fresh start, with its total moment held at a whole number. Where a closed shell on a slab had orbitals that polarise easily, or a narrow gap, a start with opposed moments was tried too, and a triplet if that won, if the gap was narrow or, in r²SCAN+rVV10, if one atom had filled and empty levels close together. A molecule with a small gap was tried at other total moments. Other methods began from r²SCAN+rVV10's moments, and on a slab kept an open shell's total. The lowest state is given, and that search can miss a lower one. The values in HSE06-D3(BJ), rev-vdW-DF2 and RPBE are such single points on r²SCAN+rVV10's structures, and not those methods' own minima or saddles. RPBE has no dispersion term, so can put a state that dispersion binds, as it does a large adsorbed molecule, far too high. Short launches in RPBE start each run, seed its spins, and print the charges of r²SCAN+rVV10's orbitals, which they then hold still. Their energies and forces, of which VASP can warn, aren't used. HSE06's exact exchange is on VASP's coarser grid (PRECFOCK = Fast), which by an estimate puts about 1% of such cases off by 0.02 to 0.05 eV, or over 10% of a small value.", "search": "Paths were searched with the potential PET-MAD (PET-MAD-S 1.6, learned from r²SCAN without spin), with D3(BJ) added. From 2 choices of reacting atoms it relaxed 240 poses with the bonds half made, tried to climb from 12 of them to saddles, and drove the bonds from 78 other starts, and found 0 paths. The choices were of these sorts: directly; with its two neighbours drawn together. A path, or another reaction altogether, may exist. Beside those counts, a second search from 23 new starts, with another learned potential, offered DFT no further path. The lowest product was also sought by a second search, from new starts.", "zero_point_terms": "They are harmonic, from the vibrations of 11 atoms at and around the reacting bonds, with all the others held. DFT's are from central differences of 0.03 Å, which soften the turning of an X–H, so that a free H₂'s or HF's reads up to about 200i cm⁻¹. "}, "known_errors": ["Against seven measured activation energies of eliminations from silanes, halodisilanes and germanes in the gas, r²SCAN+rVV10 with zero-point terms was off by 0.18 eV on average (8%), and missed our mark on the changes between like reactions (0.28 eV off, or about 100% of their mean size). On those molecules ωB97M-V (7%) and CCSD(T) (5%) met our marks. Taking SiF₂, SiCl₂, GeCl₂ or GeBr₂ out of a whole dimer on a perfect (100) terrace needed about twice the energy that their measured desorption temperatures imply (2.1 eV or 93% more, for an assumed prefactor of 10¹⁴ per second), which missed our mark, so a real face probably loses them by another route. These checks, and any counts of repeated searches, are from calculations in our DFT code, another code. The quickest 26 of 28 steps that were searched afresh in both codes had the same sort of outcome, though in one a search found only a part of the path. Their r²SCAN+rVV10 barriers and other energies differed by a mean 0.018 eV (under 2%), and by at most 0.05 eV but for two reaction energies (0.13 and 0.28 eV), whose searches probably found different products. The other 2 weren't compared.", "In a random 44 steps with a whole barrier, a harder search from another seed moved that by a mean 0.04 eV (3%), and lowered no highest saddle by over 0.05 eV, but in two it found only a barrier 0.3 or 0.5 eV (5 or 48%) higher. Of eight with a partial or stray path, it lowered one by 1.05 eV (75% of those barriers' mean). Of 11 with no barrier, it gave a saddle in one. ", "Energies are electronic ones, extrapolated to no smearing, with no zero-point, thermal or entropy terms and no spin–orbit coupling. They hold for this slab and coverage, and the slab's size wasn't varied for this case.", "A surface that earlier steps prepared may not be in its lowest form. "], "doubts": ["The alloy is one random arrangement, with each layer half Ge and every dimer Si–Ge, whereas Ge gathers at a real face."], "reacting_bonds": {"mechanism_searched": "The reacting Si atom and its F₂ are drawn away from every atom that holds them.", "where_the_product's_search_began": "directly", "bonds_to_break": ["Si55–Si47", "Si55–Si48"]}, "outcome": "No path for this step was found, so the barrier is unknown. The search ended thus: “The search with the potential found no path.” The product is the lowest that a separate search with the potential found, relaxed by DFT.", "values": [{"quantity": "barrier", "definition": "No path was found.", "eV": null}, {"quantity": "reaction energy", "definition": "The energy of the products apart less that of the surface before the step. It's negative where the step releases energy. The surface after is the lowest of 2 relaxed forms.", "eV": {"r²SCAN+rVV10": 3.37, "HSE06-D3(BJ)": 3.34, "rev-vdW-DF2": 2.64, "RPBE": 1.93}, "agreement": "The slab's 3 methods with dispersion agree on the sign, and span 0.73 eV, or 22% of r²SCAN+rVV10's value. RPBE, without dispersion, has the same sign as r²SCAN+rVV10.", "zero_point_term_to_add_eV": {"r²SCAN+rVV10": -0.11}}], "states": {"about": "All of these are r²SCAN+rVV10's, unless a key names another method. An atom's number is its place in the cell, and a bonded neighbour is any atom within about 1.3 times the sum of the covalent radii, which at a saddle can be a mere contact. Energies count from the surface before the step, with any arriving gas far away. A slab's gap and edges are those of the whole thin slab at its k-points, surface states and underside included, so they aren't the material's own. Those points omit Γ, so they can overstate even the slab's gap, and serve only to compare states. Where a molecule has no bound empty level, its LUMO is a state of its box. The dipole is the whole cell's, and is positive where its positive end is on top. Bader's charges are left out where their basins were doubtful, and on a slab with covalent bonds between like atoms, where their signs can mislead. Hirshfeld's are on another scale, and are usually several times smaller. ", "in_order": [{"state": "the surface before the step", "is": "a minimum", "energy_eV": 0.0, "lengths_Å": {"Si55–Si47": 2.34, "Si55–Si48": 2.34}, "bonded_neighbours_Å": {"Si47": "Si55 2.34, Ge38 2.39, Ge39 2.39, Ge50 2.40", "Si48": "Si55 2.34, Si35 2.36, Si40 2.37, Ge56 2.41", "Si55": "F81 1.59, F79 1.59, Si47 2.34, Si48 2.34"}, "hirshfeld_charges_e": {"Si47": -0.01, "Si48": -0.01, "Si55": 0.34}, "gap_eV": {"r²SCAN+rVV10": 1.48, "HSE06-D3(BJ)": 1.91}, "band_edges_from_the_vacuum_eV": {"r²SCAN+rVV10": {"highest_filled": -7.05, "lowest_empty": -5.57}, "HSE06-D3(BJ)": {"highest_filled": -7.38, "lowest_empty": -5.48}}, "dipole_e_Å": -1.42}, {"state": "the surface after the step", "is": "a minimum", "bonded_neighbours_Å": {"Si47": "Ge38 2.40, Ge39 2.42, Ge50 2.54", "Si48": "Si35 2.38, Si40 2.41, Ge56 2.53"}, "hirshfeld_charges_e": {"Si47": 0.05, "Si48": 0.04}, "gap_eV": {"r²SCAN+rVV10": 0.74, "HSE06-D3(BJ)": 1.1}, "band_edges_from_the_vacuum_eV": {"r²SCAN+rVV10": {"highest_filled": -7.04, "lowest_empty": -6.3}, "HSE06-D3(BJ)": {"highest_filled": -7.34, "lowest_empty": -6.24}}, "dipole_e_Å": -1.37}, {"state": "the leaving gas", "is": "a molecule of SiF₂", "bonded_neighbours_Å": {"Si55": "F79 1.60, F81 1.60"}, "hirshfeld_charges_e": {"Si55": 0.41}, "homo_lumo_gap_eV": {"r²SCAN+rVV10": 4.47, "HSE06-D3(BJ)": 5.39}}]}, "structures": {"about": "Positions in Å of the reacting groups and the atoms that hold them, with the vacuum along +z. The minima and saddles are r²SCAN+rVV10's. The slab is periodic in its plane, so two bonded atoms may be printed a cell apart.", "the surface before the step": "Si35 13.80 11.03 12.42; Ge38 11.08 8.36 12.44; Ge39 8.30 11.05 12.59; Si40 11.11 13.87 12.52; Si47 9.71 9.65 13.91; Si48 12.48 12.42 13.79; Ge50 8.78 7.77 15.10; Si55 11.04 11.14 15.12; Ge56 14.32 13.26 15.12; F79 10.08 12.14 15.89; F81 11.91 10.35 16.19", "the surface after the step": "Si35 13.75 11.01 12.40; Ge38 11.09 8.40 12.41; Ge39 8.36 11.09 12.64; Si40 11.07 13.79 12.58; Si47 10.09 9.98 13.91; Si48 12.18 12.06 13.84; Ge50 8.99 8.01 15.09; Ge56 14.11 13.07 15.11"}, "run_times": ["r²SCAN+rVV10 relaxation in VASP, with the learned potential PET-MAD choosing the steps, 2 runs (80 atoms): 588 to 667 s each on 16 vCPUs (AMD EPYC).", "r²SCAN+rVV10 single point in VASP, after a rough start in RPBE, 6 runs (79 to 82 atoms): 367 to 1,044 s each on 32 vCPUs (AMD EPYC).", "search for the lowest product with the learned potential PET-MAD and D3(BJ), 2 runs (82 atoms): 88 to 322 s each on 16 vCPUs (Intel Xeon).", "r²SCAN+rVV10 relaxation of a molecule in VASP, with the learned potential PET-MAD choosing the steps, 2 runs (2 to 3 atoms): 123 to 135 s each on 8 vCPUs (AMD EPYC, Intel Xeon).", "r²SCAN+rVV10 single point of a molecule in VASP, after a rough start in RPBE, 2 runs (2 to 3 atoms): 95 to 106 s each on 8 vCPUs (AMD EPYC).", "r²SCAN+rVV10 relaxation in VASP, with the learned potential PET-MAD choosing the steps, 4 runs (79 to 82 atoms): 303 to 465 s each on 32 vCPUs (AMD EPYC, Intel Xeon).", "relaxations with the learned potential PET-MAD and D3(BJ) (82 atoms): 155 s on 8 vCPUs (AMD EPYC).", "search for the step's paths with the learned potential PET-MAD and D3(BJ), 2 runs (82 atoms): 3,922 to 8,095 s each on 16 vCPUs (AMD EPYC).", "starts for a second search with the learned potential PET-MAD and D3(BJ), 2 runs (82 atoms): 247 to 254 s each on 8 vCPUs (AMD EPYC, Intel Xeon).", "searches for saddles and their ends with a learned potential, and not DFT, 2 runs (82 atoms): 41 to 91 s each on one shared H100.", "first guesses at the step's saddles with the learned potential PET-MAD and D3(BJ) (82 atoms): 234 s on 16 vCPUs (AMD EPYC).", "relaxations with a learned potential, and not DFT (79 atoms): 7 s on one shared H100.", "checks of the proposed structures with the learned potential PET-MAD and D3(BJ) (82 atoms): 23 s on 8 vCPUs (AMD EPYC).", "rev-vdW-DF2 single point of a molecule in VASP, after a rough start in RPBE (3 atoms): 33 s on 8 vCPUs (AMD EPYC).", "RPBE single point of a molecule in VASP, after a rough start in RPBE (3 atoms): 17 s on 8 vCPUs (AMD EPYC).", "HSE06-D3(BJ) single point of a molecule in VASP, after a rough start in RPBE (3 atoms): 25 s on 8 vCPUs (AMD EPYC).", "rev-vdW-DF2 single point in VASP, after a rough start in RPBE, 2 runs (79 to 82 atoms): 192 to 574 s each on 16 vCPUs (Intel Xeon).", "RPBE single point in VASP, after a rough start in RPBE, 2 runs (79 to 82 atoms): 161 to 365 s each on 16 vCPUs (AMD EPYC).", "HSE06-D3(BJ) single point in VASP, after a rough start in RPBE, 2 runs (79 to 82 atoms): 1,670 to 1,836 s each on 32 vCPUs (AMD EPYC).", "r²SCAN+rVV10 force constants by finite differences in VASP, 2 runs (79 to 82 atoms): 3,832 to 5,476 s each on 32 vCPUs (AMD EPYC).", "r²SCAN+rVV10 force constants by finite differences in VASP (3 atoms): 428 s on 8 vCPUs (AMD EPYC)."]}